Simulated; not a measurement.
{"formula": "ZnGa3Al4", "space_group": "Pmna", "property": "relaxed structure and formation energy", "method": {"name": "r²SCAN", "program": "dft", "known_error": "On alloys and other crystals with few anions or none in our tests, it missed measured formation enthalpies by 0.05 eV per atom and volumes by 1.5% on average. Its competing phases and elements may have used any of our builds. Put on one zero, their energies agreed within 0.13 meV per atom in nine of ten, but about one magnetic run in fifty ended in another state."}, "notes": ["The hull is built from a list of measured and predicted phases of these elements, in the same method. Most of those were relaxed by a learned potential and then loosely by DFT, which in a few left the potential's cell as it was.", "The states at the Fermi level are averaged over about 0.1 eV.", "A label such as Ga1 counts that element's sites, in the structure's order.", "The formation energy is relative to hcp Zn, α-Ga and fcc Al.", "Our list of phases has no other structure of this formula, so none was compared."], "structure": {"cell": {"a": 5.692, "b": 5.673, "c": 8.024}, "sites": [["Zn", "2a", 0, 0, 0], ["Ga", "2d", 0, 0.5, 0], ["Ga", "4g", 0.25, 0.242, 0.25], ["Al", "2b", 0.5, 0, 0], ["Al", "2c", 0.5, 0.5, 0], ["Al", "4g", 0.25, 0.7484, 0.25]], "relaxed_in": "r²SCAN", "before_relaxation": {"source": "a calculated one from the Alexandria database", "space_group": "P2/m", "cell": {"a": 5.576, "b": 5.933, "c": 8.239, "beta": 92.93}, "sites": [["Zn", "1a", 0, 0, 0], ["Zn", "1f", 0, 0.5, 0.5], ["Ga", "1d", 0.5, 0, 0], ["Ga", "1h", 0.5, 0.5, 0.5], ["Ga", "4o", 0.2441, 0.249, 0.2494], ["Al", "1b", 0, 0.5, 0], ["Al", "1c", 0, 0, 0.5], ["Al", "1e", 0.5, 0.5, 0], ["Al", "1g", 0.5, 0, 0.5], ["Al", "4o", 0.2525, 0.2499, 0.7488]]}}, "values": {"formation_energy_eV_per_atom": 0.081, "energy_above_hull_meV_per_atom": 81, "cohesive_energy_eV_per_atom": 2.96, "band_gap_eV": 0.0, "states_at_fermi_level_per_eV_per_atom": 0.36, "unenhanced_sommerfeld_coefficient_mJ_per_K2_per_mol_of_atoms": 0.86, "density_g_per_cm3": 4.9, "volume_Å3_per_atom": 16.19, "magnetic_order": "none", "dimensions_of_bonding": 3, "is_polar": false, "nearest_neighbours_Å": {"Ga–Al": 2.8, "Zn–Ga": 2.82, "Al–Al": 2.83}, "neighbours": {"Zn": "6 Ga (4 at 2.82 and 2 at 2.84 Å) and 6 Al (4 at 2.84 and 2 at 2.85 Å) [cuboctahedron]", "Ga1": "6 Al (4 at 2.83 and 2 at 2.85 Å), 2 Zn at 2.84 Å and 4 Ga at 2.86 Å [cuboctahedron]", "Ga2": "6 Al at 2.80 to 2.87 Å, 2 Zn at 2.82 Å and 4 Ga (2 at 2.85 and 2 at 2.86 Å) [cuboctahedron]", "Al1": "4 Ga at 2.82 Å, 6 Al at 2.84 Å and 2 Zn at 2.85 Å [cuboctahedron]", "Al2": "6 Al (4 at 2.83 and 2 at 2.84 Å) and 6 Ga (2 at 2.85 and 4 at 2.86 Å) [cuboctahedron]", "Al3": "4 Ga (1 at 2.80, 2 at 2.83 and 1 at 2.87 Å), 6 Al (2 at 2.83, 2 at 2.84 and 2 at 2.85 Å) and 2 Zn at 2.84 Å [cuboctahedron]"}, "lowest_mixture_of_other_formulas": [{"formula": "Al", "share_of_atoms": 0.5}, {"formula": "Ga", "share_of_atoms": 0.375}, {"formula": "Zn", "share_of_atoms": 0.125}], "energy_above_that_mixture_meV_per_atom": 81}, "notes_on_the_results": {"notes": ["DFT reaches this structure both by itself and after a learned potential has taken the relaxation's first steps. No distortion of lower symmetry was looked for, except any that an order of spins or orbitals brings, so the crystal may be unstable against one.", "The crystal's relaxation began in space group P2/m with 16 atoms in the primitive cell, and ended within 0.03 Å of the higher symmetry of space group Pmna.", "No moments survive from a start with parallel spins."]}, "run_times": {"relaxation_and_ground_state": ["The learned potential PET-MAD, first guess at the structure, which DFT may not use (16 atoms): 10 s on 4 vCPUs (Intel Xeon).", "r²SCAN single point, 3 runs (16 atoms): from 12 s (144 k-points, light settings) to 16 s (36 k-points, spin-polarised) on 4 vCPUs (AMD EPYC), summing to 44 s.", "r²SCAN single point, 2 runs (16 atoms): 9 s (144 k-points, spin-polarised, light settings) and 11 s (350 k-points) on 16 vCPUs (AMD EPYC).", "r²SCAN relaxation, 4 runs (16 atoms): from 14 s (60 k-points, 8 steps) to 19 s (350 k-points, 5 steps) on 16 vCPUs (AMD EPYC), summing to 68 s.", "r²SCAN single point with band energies (16 atoms, 200 k-points, bands at 148 k-points): 15 s on 16 vCPUs (AMD EPYC).", "Together these used 31 vCPU-minutes."]}}